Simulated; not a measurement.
{"material": "amorphous HfAl₂O₅", "defect": "holes trapped by the film itself, singly and as a closed-shell pair", "method": "These results are calculated by density functional theory, in the hybrid HSE06 unless a key names another functional. The film is modelled by 6 periodic cells, with no surface, which were chosen from 8 for a low energy and a wide gap. First the learned potential PET-MAD-S 1.6 quenched them from the melt at about 70 K/ps, with springs to keep hot anions from pairing. r²SCAN then aged each by keeping whichever of over 100 local disturbances lowered it, and r²SCAN+rVV10 relaxed it to zero stress. Plain r²SCAN then relaxed its atoms once more. Each site is one cell, with the deepest trap that was found in it at each charge. A pair can lie elsewhere than a single carrier, or switch several bonds, so U needn't be one trap's. Our plane-wave PAW DFT code relaxed each charge at fixed volume and spin, first in r²SCAN (500 eV) from distorted starts and from the neighbouring charges' structures, and then in HSE06 (450 eV) from the best of those, at the k-point (¼, ¼, ¼), with Γ too for the band edges. Spin–orbit coupling and zero-point motion are left out. Charged cells have Kumagai and Oba's correction, and vertical levels that of Gake et al., both in our own code, with the film's dielectric constants from perturbation theory in r²SCAN, at Γ in one to three of its cells.", "known_error": "In our tests, mostly on vacancies, H and main-group guests in oxides and nitrides, a site's thermodynamic level in HSE06 moved by 0.05 eV in VASP at the same structures (root mean square), by 0.2 in a cell four times as large, and by 0.2 with 60% more starts, which moved a mean of six sites by 0.1. Most hardly moved, and a few by 1 eV or more. Those starts moved HSE06's vertical levels by 0.4 eV, and formation energies in both HSE06 and r²SCAN by 0.2, apart from two sites in Si₃N₄. Where we compared them, HSE06's gaps of such cells lay from about 1.5 eV under measured ones (SiO₂ and AlN) to about 1 over (Nb₂O₅), so whether a level near an edge is in a real film's gap isn't settled.", "check_against_measurements": "In HSE06, eleven vertical levels in amorphous oxides were 0.9 eV from measured absorption, photoemission and detrapping energies (root mean square), which misses our bar of 0.6, though an absorption also has the attraction that these leave out. The error in a change was 1.2 eV, against 2.1 for predicting none. HSE06's thermodynamic levels in two silicate glasses failed against redox potentials in melts: under 80% of pairs were in order, and changes were worse than predicting none. A melt compensates each charge and these cells don't, and the errors follow the defect's charge, by about 1 eV for each unit.", "definitions": "A level is the Fermi level at which two relaxed charges are equal in energy, whatever barrier lies between them. A vertical level keeps the atoms of its first charge, and has no attraction between electron and hole. Each method's edges are its own highest filled and lowest empty levels of the same cell with nothing added. They can be tail states, and they and the film's own traps can lie on the miscoordinated atoms that a fast quench leaves. U is the level at which a charge gains an electron less that at which it loses one. A carrier counts as spread if under about half of it lies in a sphere of 15 atoms' volume. So small a cell can't hold a shallow, hydrogen-like state. A state with no unpaired electron is spin-restricted. Each method has its own state of each charge, which is the lowest that it found, except that one with a spread carrier has to be 0.7 eV lower to count. Charges that weren't tried can be lower, as the film itself can trap further carriers. A bond is any contact within 0.45 Å of the covalent radii's sum that no third atom bridges at over 80°. An atom's spin or share is that in its Voronoi cell.", "charges_tried": ["+2", "+1", "0"], "site": "5 of 6", "the_host_cells_atoms_by_number_of_bonds_in_r2scan": {"Al": {"4": 15, "5": 12, "6": 1}, "Hf": {"5": 1, "6": 10, "7": 3}, "O": {"2": 6, "3": 56, "4": 8}}, "structure_before_relaxing_made_from_the_r2scan_host": {"lattice_angstrom": [[10.618, 0.159, -0.004], [0.159, 11.308, 0.23], [-0.005, 0.229, 10.898]], "positions_angstrom": {"Al1": [0.99, 9.96, 5.15], "Al2": [2.52, 11.26, 3.13], "Al3": [4.6, 9.72, 4.42], "Al4": [9.24, 10.96, 9.61], "Al5": [4.25, 2.27, 3.97], "Al6": [3.45, 5.4, 7.94], "Al7": [0.37, 10.29, 1.71], "Al8": [7.95, 9.86, 1.03], "Al9": [1.33, 5.86, 6.26], "Al10": [2.02, 4.98, 10.68], "Al11": [8.77, 0.58, 6.3], "Al12": [4.76, 6.37, 10.6], "Al13": [8.96, 1.45, 0.62], "Al14": [5.3, 5.09, 2.77], "Al15": [1.32, 0.73, 10.4], "Al16": [6.18, 1.04, 2.01], "Al17": [0.28, 8.64, 10.12], "Al18": [4.34, 3.21, 1.13], "Al19": [1.11, 1.17, 5.49], "Al20": [1.08, 3.37, 8.15], "Al21": [9.32, 8.65, 3.55], "Al22": [3.36, 9.65, 9.55], "Al23": [10.14, 5.83, 8.77], "Al24": [3.46, 7.29, 4.1], "Al25": [6.49, 0.38, 4.96], "Al26": [2.28, 7.64, 0.85], "Al27": [2.99, 8.5, 6.92], "Al28": [2.62, 1.19, 8.22], "Hf29": [7.99, 7.47, 10.2], "Hf30": [9.93, 8.75, 7.07], "Hf31": [6.82, 5.94, 7.63], "Hf32": [9.13, 1.92, 3.62], "Hf33": [6.51, 9.34, 7.4], "Hf34": [1.32, 2.82, 2.35], "Hf35": [6.52, 7.05, 4.59], "Hf36": [5.72, 0.67, 9.84], "Hf37": [5.57, 2.73, 7.17], "Hf38": [8.48, 2.88, 8.6], "Hf39": [5.12, 9.12, 1.51], "Hf40": [1.18, 5.87, 3.1], "Hf41": [9.1, 4.32, 5.71], "Hf42": [8.8, 5.41, 2.33], "O43": [9.84, 7.03, 2.91], "O44": [-0.4, 8.75, 5.03], "O45": [10.76, 5.18, 5.09], "O46": [4.16, 9.29, 8.01], "O47": [4.97, 4.94, 0.99], "O48": [6.89, 5.74, 3.03], "O49": [3.45, 5.52, 9.72], "O50": [10.42, 11.64, 10.9], "O51": [6.49, 10.65, 1.79], "O52": [8.18, 5.79, 0.59], "O53": [8.33, 10.14, 6.82], "O54": [2.52, 7.51, 2.63], "O55": [5.89, 7.5, 6.52], "O56": [1.64, 2.17, 9.41], "O57": [6.76, 1.24, 6.45], "O58": [10.59, 6.75, 7.27], "O59": [5.05, 4.78, 7.62], "O60": [10.23, 1.65, 1.87], "O61": [4.64, 5.96, 4.13], "O62": [2.31, 4.28, 3.22], "O63": [3.49, 8.68, 5.24], "O64": [6.07, 6.77, 9.51], "O65": [2.81, 6.82, 7.22], "O66": [4.97, 3.37, 2.82], "O67": [10.62, 11.42, 5.97], "O68": [7.7, 8.43, 4.06], "O69": [5.77, 10.23, 5.6], "O70": [8.99, 0.97, 8.14], "O71": [7.84, 5.96, 5.76], "O72": [7.95, 7.96, 8.06], "O73": [8.13, 0.37, 4.42], "O74": [9.1, 2.97, 10.39], "O75": [4.14, 7.57, 0.55], "O76": [10.39, 9.83, 8.73], "O77": [0.83, 8.78, 0.91], "O78": [2.26, -0.05, 4.84], "O79": [2.14, 8.4, 9.92], "O80": [8.38, 5.52, 8.87], "O81": [8.55, 3.84, 3.77], "O82": [9.14, 2.3, 5.74], "O83": [1.06, 10.2, 3.36], "O84": [5.16, 8.28, 3.45], "O85": [6.88, 8.38, 0.8], "O86": [0.81, 4.68, 9.48], "O87": [9.29, 9.92, 2.24], "O88": [1.63, 1.9, 6.98], "O89": [1.64, 6.0, 0.91], "O90": [4.33, 1.43, 8.38], "O91": [7.76, 1.75, 1.97], "O92": [5.18, 1.71, 0.68], "O93": [10.57, 4.48, 2.12], "O94": [4.48, 10.43, 10.74], "O95": [1.75, 0.12, 1.15], "O96": [4.0, 10.35, 2.89], "O97": [7.82, 0.41, 10.65], "O98": [10.08, 7.26, 9.83], "O99": [0.55, 2.11, 4.11], "O100": [2.31, 11.07, 9.36], "O101": [10.04, 3.94, 7.63], "O102": [2.12, 4.47, 7.22], "O103": [8.93, 9.39, 10.57], "O104": [7.35, 3.9, 7.08], "O105": [2.63, 3.32, 0.68], "O106": [5.53, 1.03, 3.66], "O107": [4.38, 2.61, 5.63], "O108": [2.01, 6.57, 4.81], "O109": [2.95, 1.66, 2.95], "O110": [6.58, 10.49, 9.0], "O111": [6.56, 2.34, 9.05], "O112": [1.36, 9.09, 6.71]}}, "gap_in_hse06_ev": 5.74, "gap_in_r2scan_ev": 4.64, "levels": [{"charges": "+2/+1", "above_valence_edge_in_hse06_ev": 0.57, "below_conduction_edge_in_hse06_ev": 5.17, "above_valence_edge_in_r2scan_ev": -0.53}, {"charges": "+1/0", "above_valence_edge_in_hse06_ev": 0.81, "below_conduction_edge_in_hse06_ev": 4.93, "above_valence_edge_in_r2scan_ev": 0.11}, {"charges": "+2/0", "above_valence_edge_in_hse06_ev": 0.69, "below_conduction_edge_in_hse06_ev": 5.05, "above_valence_edge_in_r2scan_ev": -0.21}], "vertical_levels": [{"from_charge": "+2", "to_charge": "+1", "above_valence_edge_in_hse06_ev": 5.32, "below_conduction_edge_in_hse06_ev": 0.42}, {"from_charge": "+1", "to_charge": "0", "above_valence_edge_in_hse06_ev": 2.79, "below_conduction_edge_in_hse06_ev": 2.96}], "u_by_charge_in_hse06_ev": {"+1": 0.24}, "states_in_hse06": [{"charge": "+2", "unpaired_electrons": 0, "carriers": "bound", "lowest_of_the_charges_tried_at_fermi_levels": "below 0.57 eV", "correction_included_in_hse06_ev": 0.59, "new_bonds_between_anions": ["O45–O58 at 1.47 Å"], "trapped_pairs": [{"what": "two holes, in a new bond", "mainly_on": [{"atom": "O45", "bonds": "O at 1.47, Al at 1.85, Hf at 2.13 Å"}, {"atom": "O58", "bonds": "O at 1.47, Al at 1.95, Al at 1.95, Hf at 2.43 Å"}]}], "other_minima": [{"uncorrected_energy_over_this_in_hse06_ev": 0.2, "unpaired_electrons": 0}], "unpaired_electrons_tried_in_either_method": [0], "starts": {"HSE06": 2, "r²SCAN": 16}, "largest_force_ev_per_angstrom": 0.049, "relaxed_positions_of_atoms_that_moved_over_0.15_angstrom": {"Al9": [1.65, 5.9, 6.24], "Al17": [0.36, 8.69, 9.98], "Al26": [2.35, 7.69, 0.71], "Hf30": [9.82, 8.82, 7.17], "Hf40": [1.25, 5.98, 2.83], "Hf41": [8.91, 4.25, 5.83], "O45": [10.51, 5.65, 5.8], "O52": [8.54, 6.02, 0.52], "O58": [10.54, 6.5, 7.01], "O76": [10.41, 9.99, 8.71], "O81": [8.7, 3.92, 3.83], "O89": [1.69, 6.05, 0.77], "O98": [10.16, 7.43, 9.25]}}, {"charge": "+1", "unpaired_electrons": 1, "carriers": "bound", "lowest_of_the_charges_tried_at_fermi_levels": "above 0.57 eV and below 0.81 eV", "correction_included_in_hse06_ev": 0.13, "atoms_with_most_spin": [{"atom": "O77", "spin": 0.59, "bonds": "Al at 1.86, Al at 1.91, Al at 2.06 Å"}, {"atom": "O79", "spin": 0.38, "bonds": "Al at 1.84, Al at 1.91, Al at 1.92 Å"}], "other_minima": [{"uncorrected_energy_over_this_in_hse06_ev": 0.23, "unpaired_electrons": 1}, {"uncorrected_energy_over_this_in_hse06_ev": 0.43, "unpaired_electrons": 1}], "unpaired_electrons_tried_in_either_method": [1], "starts": {"HSE06": 6, "r²SCAN": 12}, "largest_force_ev_per_angstrom": 0.014, "relaxed_positions_of_atoms_that_moved_over_0.15_angstrom": {"Al7": [0.25, 10.63, 1.76], "Al13": [8.76, 1.49, 0.65], "Al17": [0.11, 8.7, 10.16], "O50": [10.51, 11.55, 10.8], "O60": [10.01, 1.21, 1.89], "O79": [2.03, 8.56, 10.12], "O91": [7.64, 1.9, 1.98], "O93": [10.56, 4.33, 2.11], "O95": [1.72, 0.39, 1.17], "O99": [0.51, 1.99, 4.0]}}, {"charge": "0", "unpaired_electrons": 0, "lowest_of_the_charges_tried_at_fermi_levels": "above 0.81 eV", "unpaired_electrons_tried_in_either_method": [0], "starts": {"HSE06": 2, "r²SCAN": 3}, "largest_force_ev_per_angstrom": 0.012}]}